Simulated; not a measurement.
{"reaction": "GeMe3(tBu) → GeHMe3 + Me2C=CH2", "what": "β-Hydride elimination from tBu in (tert-butyl)trimethylgermane, in the gas", "ligands": {"Me": "methyl", "tBu": "tert-butyl"}, "about": "Each species is calculated as one uncharged molecule in vacuum, in its lowest form found, whatever its form in a real solid, liquid or vapour. Molecules are chosen to fill series, and some have never been made.", "series": ["β-Hydride elimination from tBu in MMe3(tBu), in the gas", "β-Hydride elimination from X in GeMe3X, in the gas", "β-Hydride elimination from tBu in Ge(tBu)Z3, in the gas"], "method": {"program": "The DFT code, in Gaussian basis sets, with all electrons and scalar relativity (X2C).", "structures": "Shapes, conformers and spins were searched with the learned potential OrbMol-v2. The lowest few of each spin were then relaxed in PBE0-D3(BJ), which also gave the harmonic vibrations. That used x2c-TZVPPall on C and H, and the energies' basis on other atoms.", "energies": "Single points on those structures, each with a search for lower electronic states, in x2c-TZVPPall (quadruple zeta from K on) with added diffuse functions, and with no counterpoise correction. Open shells are unrestricted, and so is a singlet where that lowers it. Each species has the spin that is lowest in ωB97M-V, which is the main method. ωB97M(2) is a double hybrid.", "CCSD(T)": "On restricted Hartree–Fock orbitals, in x2c-TZVPPall, plus MP2's change on going to x2c-QZVPPall with added diffuse functions. Hf to Hg instead have cc-pwCVTZ-PP and cc-pwCVQZ-PP, with core potentials. The valence is correlated, with any shells just under it, and the rest is frozen. It isn't extrapolated to a complete basis.", "thermal_terms": "An ideal gas at 1 bar, of rigid rotors with PBE0-D3(BJ)'s unscaled harmonic vibrations. The entropy of modes under about 100 cm⁻¹ is damped by Grimme's formula. Only one conformer counts, so entropies and free energies of floppy molecules are rough. All the methods share these terms, and the spin–orbit shift.", "charges_and_bond_orders": "Intrinsic charges and spin populations come from the DFT code's own form of intrinsic atomic orbitals, and bond orders are Wiberg–Mayer indices in similar orbitals.", "spin_orbit_coupling": "Only degenerate radicals' first-order lowering is counted, from their PBE0 orbitals, or for a free atom from the DFT code's built-in PBE atom."}, "check_against_measurements": "This kind of step is unchecked, as the check had no such case. On 16 measured enthalpies of reductive elimination (of H2, CH4, SiH4 or a halogen, mostly from groups 13 and 14), ωB97M-V is off by a mean of 11 kJ/mol (3.7%), and passes the marks that were set beforehand.", "check_of_the_search": "Of 139 random reactions that were searched again, with 2.5 times the effort and other random starts, 0 of 263 species and 2 of 32 saddles came out over 4 kJ/mol lower. The largest fall in a barrier was 41 kJ/mol (13%). The reaction enthalpies moved by a mean of 0.1 kJ/mol (0.04%). That leaves out 1 whose repeat hadn't ended.", "products_less_reactants": {"enthalpy_at_298_K_kJ_per_mol": {"ωB97M-V": 96.7, "PBE0-D3(BJ)": 102.2, "r²SCAN-D4": 93.4, "ωB97M(2)": 98.9, "CCSD(T)": 98.6}, "agreement": "The 5 values agree on its sign. They span 9 kJ/mol, or 9% of ωB97M-V's.", "its_parts_kJ_per_mol": {"ωB97M-V electronic energy": 110.6, "spin–orbit shift": 0.0, "PBE0-D3(BJ) zero-point energy": -14.5, "heating to 298 K": 0.6}, "PBE0-D3(BJ)_entropy_at_298_K_J_per_mol_K": 177, "ωB97M-V_Gibbs_energy_at_1_bar_kJ_per_mol": {"298 K": 44, "500 K": 7, "700 K": -29}, "D3(BJ)_dispersion's_part_of_PBE0's_value_kJ_per_mol": 21.6}, "barrier": {"path": "One step, in the reactant's spin, in which a hydrogen moves from the ligand's β carbon to the centre, through a four-membered ring. No other mechanism was searched, and one may be faster.", "search": "It's the lowest found in 16 tries with the learned potential OrbMol-v2, refined in PBE0-D3(BJ). It was followed downhill to both sides in PBE0-D3(BJ) too.", "check_against_measurements": "This reaction counts as unchecked, as the check had too few cases like it. A check on 9 measured activation energies (of β-hydride elimination from alkyls of B, Al and Ga, and of the decay of SiH4, Si2H6 and GeH4) missed its marks, as only 5 gave a saddle in PBE0. With ωB97M-V added for such saddles, 9 of the same cases give one, and ωB97M-V is off by a mean of 10 kJ/mol (6.3%), and most on Si2H6, whose saddle lies under its products. Its changes between like molecules are 83% off, and too few are clear for a verdict.", "from_the_separate_reactants_to_the_saddle_without_tunnelling": {"enthalpy_at_298_K_kJ_per_mol": {"ωB97M-V": 400.3, "PBE0-D3(BJ)": 385.3, "r²SCAN-D4": 375.5, "ωB97M(2)": 406.7, "CCSD(T)": 403.7}, "agreement": "The 5 values agree on its sign. They span 31 kJ/mol, or 8% of ωB97M-V's.", "its_parts_kJ_per_mol": {"ωB97M-V electronic energy": 418.8, "spin–orbit shift": 0.0, "PBE0-D3(BJ) zero-point energy": -18.7, "heating to 298 K": 0.1}, "PBE0-D3(BJ)_entropy_at_298_K_J_per_mol_K": 14, "ωB97M-V_Gibbs_energy_at_1_bar_kJ_per_mol": {"298 K": 396, "500 K": 394, "700 K": 393}, "D3(BJ)_dispersion's_part_of_PBE0's_value_kJ_per_mol": -0.5}, "saddle_in_PBE0-D3(BJ)": {"imaginary_wavenumber_cm⁻¹": 848, "breaking": [{"bond": "C–H", "length_Å": 1.733, "order": 0.22}, {"bond": "Ge–C", "length_Å": 2.416, "order": 0.28}], "forming": [{"bond": "Ge–H", "length_Å": 1.778, "order": 0.37}], "moving_hydrogen's_intrinsic_charge_e": -0.22, "centre's_intrinsic_charge_e": 1.04, "atoms_Å": "Ge 0.000 0.000 0.000; C 0.443 -1.369 -1.335; H 0.477 -0.936 -2.336; H 1.397 -1.832 -1.085; H -0.327 -2.142 -1.313; C -0.781 1.419 -1.200; H 0.071 1.727 -1.815; H -1.144 2.296 -0.665; H -1.559 1.047 -1.865; C 1.294 1.072 1.014; H 1.493 2.017 0.507; H 2.215 0.507 1.147; H 0.878 1.283 2.000; C -1.349 -1.123 1.662; C -2.176 -0.205 1.028; C -2.484 1.110 1.680; C -3.127 -0.656 -0.042; H -0.962 -0.911 2.651; H 0.316 -1.270 1.203; H -1.419 -2.176 1.416; H -3.465 1.073 2.171; H -1.747 1.374 2.440; H -2.528 1.931 0.960; H -3.218 0.073 -0.850; H -2.825 -1.607 -0.485; H -4.134 -0.790 0.374"}}, "rates": {"method": "Transition-state theory for this one path, with no tunnelling or recrossing. It's capped where the step or its reverse would outrun the collisions of hard spheres 5 Å across. It's the forward rate alone, in the high-pressure limit, so a small molecule at a reactor's pressure can be far slower, and a surface far faster. The rates aren't checked against measurements, and an error of 10 kJ/mol changes one 8-fold at 300 °C. The methods share their entropies, whose error can be tenfold too, and isn't in the spread.", "200 °C": {"log10_of_the_rate_per_s": {"ωB97M-V": -30.6, "PBE0-D3(BJ)": -28.9, "r²SCAN-D4": -27.8, "ωB97M(2)": -31.3, "CCSD(T)": -30.9}, "spread_across_methods_in_powers_of_ten": 3.4, "in_ωB97M-V": {"set_by": "the saddle", "ΔH_kJ_per_mol": 400, "log10_of_the_prefactor_of_exp(−ΔH/RT)_per_s": 13.6}}, "300 °C": {"log10_of_the_rate_per_s": {"ωB97M-V": -22.8, "PBE0-D3(BJ)": -21.4, "r²SCAN-D4": -20.5, "ωB97M(2)": -23.4, "CCSD(T)": -23.1}, "spread_across_methods_in_powers_of_ten": 2.8, "in_ωB97M-V": {"set_by": "the saddle", "ΔH_kJ_per_mol": 400, "log10_of_the_prefactor_of_exp(−ΔH/RT)_per_s": 13.7}}, "400 °C": {"log10_of_the_rate_per_s": {"ωB97M-V": -17.3, "PBE0-D3(BJ)": -16.2, "r²SCAN-D4": -15.4, "ωB97M(2)": -17.8, "CCSD(T)": -17.6}, "spread_across_methods_in_powers_of_ten": 2.4, "in_ωB97M-V": {"set_by": "the saddle", "ΔH_kJ_per_mol": 401, "log10_of_the_prefactor_of_exp(−ΔH/RT)_per_s": 13.7}}}, "species": [{"species": "GeMe3(tBu)", "name": "(tert-butyl)trimethylgermane", "formula": "C7H18Ge", "spin": "singlet", "starts_relaxed": {"by the learned potential": 24, "by DFT, until clearly higher": 1}, "in_PBE0-D3(BJ)": {"bonds_to_the_centre": [{"ligand": "Me", "count": 3, "distances_Å": {"Ge–C": 1.955}, "bond_order": 0.91, "relaxed_force_constant_N_per_m": 253, "ligand's_intrinsic_charge_e": -0.25}, {"ligand": "tBu", "count": 1, "distances_Å": {"Ge–C": 1.983}, "bond_order": 0.83, "relaxed_force_constant_N_per_m": 231, "ligand's_intrinsic_charge_e": -0.22}], "angles_degrees": {"C–Ge–C": [109, 110]}, "centre's_charge_e": {"intrinsic": 0.98, "Bader": 1.58}, "dipole_moment_D": 0.05, "highest_filled_level_eV": -7.11, "orbital_gap_eV": 6.83, "zero_point_energy_kJ_per_mol": 606.4, "entropy_at_298_K_J_per_mol_K": 461, "strongest_harmonic_infrared_bands_[cm⁻¹,km/mol]": [[832, 154], [3017, 142], [3085, 88], [3111, 74], [3144, 65]], "atoms_Å": "Ge 0.000 0.000 0.000; C 0.638 -1.548 -1.009; H -0.104 -1.867 -1.742; H 1.556 -1.293 -1.540; H 0.850 -2.386 -0.343; C -0.413 1.445 -1.248; H 0.467 1.679 -1.849; H -0.711 2.348 -0.713; H -1.221 1.160 -1.923; C 1.412 0.593 1.214; H 1.078 1.438 1.818; H 2.287 0.906 0.644; H 1.711 -0.214 1.884; C -1.259 -1.541 2.070; C -1.622 -0.486 1.032; C -2.163 0.756 1.730; C -2.675 -1.041 0.081; H -0.515 -1.173 2.780; H -0.861 -2.448 1.606; H -2.146 -1.831 2.645; H -3.055 0.505 2.316; H -1.432 1.187 2.419; H -2.450 1.531 1.015; H -2.958 -0.313 -0.683; H -2.327 -1.944 -0.427; H -3.584 -1.306 0.633"}}, {"species": "GeHMe3", "name": "trimethylgermane", "formula": "C3H10Ge", "spin": "singlet", "starts_relaxed": {"by the learned potential": 16, "by DFT, until clearly higher": 1}, "in_PBE0-D3(BJ)": {"bonds_to_the_centre": [{"ligand": "H", "count": 1, "distances_Å": {"Ge–H": 1.539}, "bond_order": 0.93, "relaxed_force_constant_N_per_m": 255, "ligand's_intrinsic_charge_e": -0.12}, {"ligand": "Me", "count": 3, "distances_Å": {"Ge–C": 1.95}, "bond_order": 0.93, "relaxed_force_constant_N_per_m": 259, "ligand's_intrinsic_charge_e": -0.25}], "angles_degrees": {"C–Ge–C": [110], "C–Ge–H": [109]}, "centre's_charge_e": {"intrinsic": 0.86, "Bader": 1.55}, "dipole_moment_D": 0.51, "highest_filled_level_eV": -8.25, "orbital_gap_eV": 8.06, "zero_point_energy_kJ_per_mol": 308.7, "entropy_at_298_K_J_per_mol_K": 348, "strongest_harmonic_infrared_bands_[cm⁻¹,km/mol]": [[601, 93], [845, 185], [863, 59], [2094, 179], [3147, 56]], "atoms_Å": "Ge 0.000 0.000 0.000; H 0.802 0.991 -0.862; C -1.352 0.980 1.007; H -0.884 1.719 1.659; H -1.932 0.293 1.624; H -2.035 1.498 0.332; C -0.859 -1.306 -1.164; H -1.434 -2.017 -0.569; H -0.113 -1.858 -1.738; H -1.536 -0.812 -1.862; C 1.216 -0.905 1.227; H 0.664 -1.613 1.847; H 1.983 -1.451 0.678; H 1.708 -0.184 1.881"}}, {"species": "Me2C=CH2", "name": "isobutene", "formula": "C4H8", "smiles": "C=C(C)C", "spin": "singlet"}], "run_times": ["search over shapes, conformers and spins, with the learned potential OrbMol-v2, 3 runs (12 to 26 atoms): 18 to 142 s each on 4 vCPUs (AMD EPYC, Intel Xeon).", "PBE0-D3(BJ) relaxations and vibrations, in the DFT code (26 atoms): 165 s on 8 vCPUs (AMD EPYC).", "single points in four functionals, with PBE0's charges and bond orders, in the DFT code, 2 runs (26 atoms): 176 to 218 s each on 8 vCPUs (AMD EPYC).", "PBE0-D3(BJ) relaxations and vibrations, in the DFT code, 2 runs (12 to 14 atoms): 16 to 91 s each on 4 vCPUs (AMD EPYC).", "single points in four functionals, with PBE0's charges and bond orders, in the DFT code, 2 runs (12 to 14 atoms): 53 to 69 s each on 4 vCPUs (AMD EPYC).", "CCSD(T) in a triple-zeta basis, and MP2 in a quadruple-zeta one, in the DFT code, 2 runs (26 atoms): 21 to 26 s each on one H200.", "CCSD(T) in a triple-zeta basis, and MP2 in a quadruple-zeta one, in the DFT code (14 atoms): 48 s on 16 vCPUs (AMD EPYC).", "CCSD(T) in a triple-zeta basis, and MP2 in a quadruple-zeta one, in the DFT code (12 atoms): 16 s on 8 vCPUs (AMD EPYC).", "search for the saddle point, with the learned potential OrbMol-v2 (26 atoms): 449 s on 4 vCPUs (AMD EPYC).", "PBE0-D3(BJ) saddle search and vibrations, in the DFT code (26 atoms): 469 s on 8 vCPUs (AMD EPYC)."]}